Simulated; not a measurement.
{"formula": "Y3Al3Cr2O12", "space_group": "Ia-3d", "property": "lattice thermal conductivity", "of": {"temperature_K": 300}, "method": {"name": "the phonons' Boltzmann equation with three-phonon, four-phonon and isotope scattering but none by spins, and wave-like tunnelling between branches, on forces from r²SCAN+U", "program": "The DFT code, phono3py 4.13 and FourPhonon 1.3, with our own scripts for the force constants and the isotopes' scattering", "known_error": "In our test of r²SCAN near 300 K on 44 crystals that are bonded in three dimensions, it lay typically 13% above single crystals' measured values and 50% above polycrystals', and one in ten was off by a factor of 2. None of those was a metal or a magnet, or held hydrogen. Our tests used an earlier version of our scripts."}, "notes": ["The conductivity is a mean over directions, for the perfect lattice as it is at 0 K, whether or not that survives to this temperature.", "The force constants were fitted to the forces in 18 randomly displaced supercells, with Born charges found by perturbation theory with PBEsol+U, on the crystal as relaxed in that, with a U of 2.8 eV on Cr.", "The forces are those of the ferromagnetic state that was calculated, at 0 K. Heat that the spins carry is left out, and so is their scattering of phonons. That scattering would lower the lattice's part, above all where the spins are disordered. In our test at 300 K, MnF₂, MnO and MnTe, and NiO and Fe₂O₃ with a U, came out at 0.7 to 1.4 times their measured conductivities, but Cr₂O₃ at 3.4 times.", "The strongest bonds set the cubic forces' share, which says little of a loosely held atom.", "The carriers' medians are weighted by the heat that each mode carries, and that of the free path needn't be the product of the other two. These medians follow whichever modes still carry the heat, so more scattering can raise them.", "Branches are counted from the lowest at each wavevector.", "The phonons' mesh has 125 wavevectors, and a listed mode's share of the heat is that of all its equivalent wavevectors together. The modes nearest Γ also stand for the longer waves that the mesh misses, so their shares, and those of the lowest frequencies, depend on the mesh.", "Tunnelling between branches is in the conductivity, and is left out of the shares of the heat and of the medians.", "The crystal is taken as perfectly ordered, and any mixing of its elements on one kind of site, as in a solid solution, would usually lower the conductivity, and greatly if their masses differ widely.", "The heat capacity and the diffusivity too are the vibrations' alone.", "Wavevectors q are in the reciprocal axes of the conventional cell.", "The remaining notes are on the crystal's structure and ground state.", "In our tests on oxides, the gap in r²SCAN with a U missed measured ones by 0.5 eV on average, and was about as often too wide as too narrow.", "r²SCAN+U can choose the wrong magnetic order, or give one to a crystal that really has none."], "caution": "The crystal's structure or ground state is in some doubt; see the notes after the results.", "values": {"conductivity_W_per_m_K": 10, "isotopically_pure_conductivity_W_per_m_K": 10, "conductivity_in_100_nm_grains_W_per_m_K": 4.9, "frequency_below_which_heat_is_carried_in_100_nm_grains_cm-1": {"50%": 84, "90%": 266}, "percent_of_heat_by_the_lowest_three_branches_in_100_nm_grains": 66, "lattice_thermal_diffusivity_mm2_per_s": 3.8, "isochoric_heat_capacity_MJ_per_m3_K": 2.64, "heat_carriers": {"median_free_path_nm": 150, "median_speed_km_per_s": 4.3, "median_lifetime_ps": 27, "percent_of_heat_capacity_that_carries_half_the_heat": 0.22}, "frequency_below_which_heat_is_carried_cm-1": {"50%": 61, "90%": 146}, "percent_of_heat_by_frequency_cm-1": {"0 to 50": 33, "50 to 75": 36, "75 to 100": 9, "100 to 125": 10, "125 to 150": 1, "150 to 175": 1, "175 to 200": 2, "200 to 225": 1, "225 to 250": 1, "over 250": 5}, "percent_of_heat_by_branch": {"1": 34, "2": 23, "3": 28, "4": 1, "5": 1, "6": 1, "7 to 240": 12}, "modes_that_carry_the_most_heat": [{"branch": 3, "at": "q = (1/5, 1/5, 0)", "equivalent_wavevectors": 12, "frequency_cm-1": 62, "speed_km_per_s": 7.8, "lifetime_ps": 34, "percent_of_heat": 18.1}, {"branch": 1, "at": "q = (1/5, 1/5, 0)", "equivalent_wavevectors": 12, "frequency_cm-1": 35, "speed_km_per_s": 4.4, "lifetime_ps": 99, "percent_of_heat": 17.0}, {"branch": 2, "at": "q = (1/5, 1/5, 0)", "equivalent_wavevectors": 12, "frequency_cm-1": 36, "speed_km_per_s": 4.6, "lifetime_ps": 53, "percent_of_heat": 9.8}, {"branch": 1, "at": "q = (2/5, 1/5, 1/5)", "equivalent_wavevectors": 24, "frequency_cm-1": 60, "speed_km_per_s": 4.2, "lifetime_ps": 26, "percent_of_heat": 6.0}, {"branch": 3, "at": "q = (2/5, 1/5, 1/5)", "equivalent_wavevectors": 24, "frequency_cm-1": 104, "speed_km_per_s": 6.8, "lifetime_ps": 9.5, "percent_of_heat": 5.7}, {"branch": 2, "at": "q = (2/5, 1/5, 1/5)", "equivalent_wavevectors": 24, "frequency_cm-1": 61, "speed_km_per_s": 4.3, "lifetime_ps": 19, "percent_of_heat": 4.7}, {"branch": 1, "at": "q = (3/5, 1/5, 0)", "equivalent_wavevectors": 24, "frequency_cm-1": 74, "speed_km_per_s": 3.9, "lifetime_ps": 21, "percent_of_heat": 3.6}, {"branch": 1, "at": "q = (2/5, 0, 0)", "equivalent_wavevectors": 6, "frequency_cm-1": 48, "speed_km_per_s": 4.2, "lifetime_ps": 48, "percent_of_heat": 3.2}], "heat_capacity_weighted_anharmonic_linewidth_percent_of_frequency": 1.1, "cubic_forces_at_classical_thermal_displacements_percent_of_harmonic": 13, "four_phonon_percent_of_heat_carrying_phonons_scattering": 2, "tunnelling_percent_of_conductivity": 11}, "structure": {"cell": {"a": 12.14}, "sites": [["Y", "24c", 0.125, 0, 0.25], ["Al", "24d", 0.375, 0, 0.25], ["Cr", "16a", 0, 0, 0], ["O", "96h", 0.031, 0.0539, 0.6527]], "relaxed_in": "r²SCAN+U (U = 1 eV on Cr)", "starting_structure": "a calculated one from the Materials Project"}, "ground_state": {"method": "r²SCAN+U", "program": "dft", "energy_above_hull_meV_per_atom": 0, "magnetic_order": "ferromagnetic", "kind_of_order_is_decided_in_this_method": false}, "notes_on_the_results": {"notes": ["The isotopes' scattering is by Tamura's formula, with each atom's density of modes from our own sum over 4,166 wavevectors, in place of phono3py's widths. The Boltzmann equation's time includes two further solutions that were made as checks.", "The conductivity may not be converged, since in the relaxation-time approximation it changes by 12% between a coarser mesh of phonons and this one.", "The conductivity would be 2% higher without four-phonon scattering, and unchanged in the relaxation-time approximation.", "Our own correction for the longest sound waves, which phono3py's mesh samples poorly, gives 21% of the conductivity.", "The grains' walls are taken to scatter every phonon. The conductivity in grains includes 1.1 W/(m K) of tunnelling, which was calculated again with the walls' scattering added to the modes' widths.", "Tunnelling isn't calculated again for the mean values without four-phonon scattering and with one isotope of each element, but is held at 1.1 W/(m K).", "By the fitted force constants, the lowest optical mode at Γ is 115 cm⁻¹, with 76% of its kinetic energy on Y and 13% on O; and the lowest mode of the waves that double the cell, at N, is 83 cm⁻¹, moving the atoms mostly across the wavevector, with 51% of its kinetic energy on Y, 25% on O, 14% on Cr and 10% on Al. A mode can be low because its atoms are heavy, so these shares needn't show which atom is held most loosely.", "A separate calculation of its harmonic spectrum, by frozen waves, found no imaginary mode at its own wavevectors.", "The remaining notes are on the crystal's structure and ground state.", "The magnetic order is undecided, since the lowest states are too close to rank with confidence.", "The gap depends on the order: in r²SCAN+U and on the same k-points, another state, with opposed spins and no net moment, has a gap that is 0.30 eV wider."]}, "run_times": {"this_property": ["Drawing of randomly displaced supercells: 6 s on 4 vCPUs (AMD EPYC).", "r²SCAN+U single point, 18 runs (spin-polarised): from 38 s (320 atoms, 1 k-point) to 3.5 min (400 atoms, 2 k-points) on 16 vCPUs, summing to 39 min.", "r²SCAN+U single point, 4 runs (spin-polarised): from 5 s (240 atoms, 2 k-points) to 8 s (400 atoms, 2 k-points) on one H100 GPU, summing to 23 s.", "PBEsol+U single point, 2 runs (80 atoms, spin-polarised): 29 s (3×3×3 k-mesh) and 75 s (4×4×4 k-mesh) on 4 vCPUs.", "PBEsol+U relaxation (80 atoms, 3×3×3 k-mesh, spin-polarised, 5 steps): 73 s on 4 vCPUs (Intel Xeon 6975P-C).", "PBEsol+U single point with band energies, 2 runs (80 atoms, 4×4×4 k-mesh, spin-polarised): 42 s (bands at 8 k-points) and 45 s (bands at 17 k-points) on 16 vCPUs (AMD EPYC).", "PBEsol+U single point with band energies (80 atoms, 4×4×4 k-mesh, bands at 9 k-points, spin-polarised): 95 s on 4 vCPUs (Intel Xeon 6975P-C).", "PBEsol+U DFPT permittivity and Born charges with their ground state (80 atoms, 3×3×3 k-mesh, further k-points of its own for the field's response, spin-polarised): 58 s on 16 vCPUs (AMD EPYC).", "phono3py and FourPhonon, phonon Boltzmann transport with three-phonon scattering and randomly sampled four-phonon processes, after a fit of force constants to given forces (80 atoms, 125 three-phonon q-points): 12 min on 32 vCPUs (AMD EPYC).", "Together these used 18 vCPU-hours and 23 s of an H100."]}}